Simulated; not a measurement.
{"material": "amorphous Al₄₀Y₂₁Si₂₀Hf₁₉ oxynitride with 14% N", "family": "amorphous high-κ oxides", "design": {"base": "Al", "second": "Si", "second_percent": 20, "third": "Y", "third_percent": 21, "fourth": "Hf", "fourth_percent": 19, "nitrogen": 14}, "nominal_atomic_percent": {"Al": 15.48, "Hf": 7.35, "N": 8.58, "O": 52.72, "Si": 7.74, "Y": 8.13}, "method": "One cell of this glass, which learned potentials quenched from the melt and DFT then relaxed. One cell's values scatter about the glass's. Springs kept the hot anions from pairing. So fast a quench leaves more disorder than a real glass has, and the composition may really crystallise or unmix. VASP then calculated the cells in r²SCAN+rVV10 at one k-point, without spin. A cell counts as relaxed if no force is over 0.15 eV/Å. A learned potential proposes how the ions follow a strain or a field, and directions in which it slides are pinned. That can leave one cell's modulus a fifth too high. The moduli are Voigt's averages, an upper bound. Neighbours are counted within 1.32 times the cation's usual distance to its three nearest anions, and their means are over the cations. The mean bond length averages each kind of bond's median. The formation energy is from the elements' crystals and molecules, whose runs had their own cutoff and k-meshes, with no correction. The electrons' responses are plain r²SCAN's. The spectrum is of independent electrons on a finer mesh, with the empty bands raised by HSE06's shift. Tauc's line is fitted where α is 30,000 to 200,000 per cm, and no gap is given where it ends well below the cells' lowest transitions. The index is at 633 nm, from ε∞ in a finite field, with that spectrum's dispersion.", "check_against_measurements": {"summary": "Against measurements on dense films and bulk glasses of oxides and oxynitrides, this method's mean error, and its root-mean-square error in a change, were: density 1% low and 5% (45 cases); Young's modulus 18% low and 21% (29 cases); index 1% high and 3% (34 cases); dielectric constant κ 3% low and 37% (76 cases); Tauc gap 13% low and 23% (31 cases, and 1 with no value). Over amorphous materials of all sorts, they were 1% high and 2% for 50 bond lengths, and 1% high and 13% for 53 coordination numbers. No formation energy or thermal conductivity was compared.", "properties": {"density": {"bar": "met", "least_change_taken_as_resolved": "12%"}, "Young's modulus": {"bar": "missed, with an error in a change of 21% (23% among films), against a bar of 11% and 64% for predicting no change", "least_change_taken_as_resolved": "26%"}, "refractive index": {"bar": "missed, with an error in a change of 4.1% among films, against a bar of 3.5% and 19% for predicting no change", "least_change_taken_as_resolved": "7%"}, "dielectric constant κ": {"bar": "missed, with an error in a change of 37% (45% among films), against a bar of 15% and 90% for predicting no change", "least_change_taken_as_resolved": "57%"}, "Tauc gap": {"bar": "missed, with an error in a change of 23%, against a bar of 9% and 39% for predicting no change", "least_change_taken_as_resolved": "26%"}, "mean bond length": {"bar": "missed, with an error in a change of 2.7% among films, against a bar of 2% and 22% for predicting no change", "least_change_taken_as_resolved": "4%"}, "mean coordination number": {"bar": "missed, with an error in a change of 13% (15% among films), against a bar of 10% and 69% for predicting no change", "least_change_taken_as_resolved": "17%"}}}, "atoms_in_the_cell": {"Al": 15, "Hf": 8, "N": 9, "O": 53, "Si": 8, "Y": 8}, "density_g_per_cm3": 5.052, "youngs_modulus_gpa": 116.806, "mean_coordination": 5.154, "mean_bond_length_angstrom": 2.002, "formation_energy_ev_per_atom": -3.093, "bulk_modulus_gpa": 106.164, "shear_modulus_gpa": 44.358, "failures": [], "structure_from_the_learned_potential": {"cubic_cell_side_angstrom": 10.717, "positions_angstrom": {"Al": [[9.845, 9.965, 3.363], [1.995, 4.983, 0.742], [8.7, 8.914, 0.543], [4.633, 7.49, 6.623], [0.443, 0.951, 5.951], [10.465, 1.879, 3.242], [8.871, 8.034, 5.369], [10.095, 4.802, 9.472], [6.828, 8.893, 3.343], [5.813, 5.673, 4.003], [6.956, 6.51, 1.362], [4.3, 2.416, 6.398], [2.534, 9.559, 5.648], [3.369, 5.132, 6.044], [9.242, 2.518, 7.931]], "Hf": [[0.998, 6.899, 3.855], [9.722, 5.447, 1.692], [10.034, 9.828, 8.154], [5.703, 2.669, 3.892], [1.753, 3.581, 4.162], [7.656, 3.575, 0.063], [7.522, 0.385, 9.602], [5.266, 8.759, 9.83]], "N": [[1.987, 7.86, 2.383], [6.231, 7.149, 2.93], [5.232, 4.354, 2.823], [8.202, 9.879, 2.314], [1.549, 5.356, 5.331], [0.268, 5.97, 10.689], [5.089, 1.072, 5.219], [3.505, 9.625, 8.766], [0.941, 8.386, 9.052]], "O": [[4.44, 1.361, 2.75], [3.679, 5.68, 1.026], [10.607, 3.303, 8.661], [3.111, 3.348, 1.279], [3.631, 3.943, 7.389], [9.77, 8.35, 6.865], [1.22, 10.259, 6.655], [10.174, 0.614, 4.497], [7.475, 9.073, 5.017], [2.024, 9.747, 0.361], [8.268, 6.467, 5.857], [8.01, 2.3, 9.131], [5.221, 9.624, 3.45], [5.567, 0.274, 8.84], [9.4, 10.431, 10.044], [3.382, 7.547, 10.13], [8.396, 3.585, 6.785], [4.214, 9.095, 6.079], [10.216, 5.744, 7.834], [5.512, 4.001, 0.072], [7.219, 1.46, 0.705], [3.353, 6.518, 7.406], [7.253, 1.637, 3.315], [5.88, 6.922, 10.686], [5.918, 7.973, 7.791], [3.141, 1.446, 9.903], [1.371, 2.433, 5.904], [9.88, 5.99, 3.631], [6.28, 5.2, 7.64], [10.04, 1.068, 7.341], [6.602, 4.307, 5.049], [3.73, 3.504, 4.976], [7.117, 9.319, 10.487], [1.206, 5.032, 2.4], [2.365, 4.542, 9.737], [9.671, 3.794, 0.481], [2.828, 10.522, 4.203], [7.997, 10.243, 7.809], [10.555, 8.491, 0.796], [9.445, 1.48, 1.958], [4.673, 6.229, 5.297], [0.584, 10.279, 2.411], [10.348, 3.38, 4.106], [9.183, 7.929, 9.538], [10.087, 8.415, 4.131], [4.6, 9.557, 0.756], [7.693, 4.889, 1.634], [1.436, 2.071, 2.842], [8.274, 5.024, 9.504], [8.563, 7.198, 1.23], [5.966, 2.652, 6.984], [1.796, 8.001, 5.356], [3.474, 1.291, 7.454]], "Si": [[10.657, 7.524, 10.14], [4.376, 0.201, 3.954], [4.477, 4.253, 1.364], [7.959, 0.89, 2.07], [3.902, 0.507, 8.806], [6.776, 3.99, 6.694], [2.439, 8.831, 9.719], [1.171, 9.053, 1.593]], "Y": [[4.175, 7.806, 1.876], [4.324, 5.479, 9.288], [7.952, 6.695, 8.051], [2.77, 1.14, 1.384], [9.77, 4.869, 5.569], [6.167, 10.203, 6.49], [1.146, 7.02, 7.196], [2.019, 2.866, 8.399]]}}, "structure_relaxed_by_dft": {"cubic_cell_side_angstrom": 10.715, "positions_angstrom": {"Al": [[9.826, 9.965, 3.385], [2.015, 5.008, 0.768], [8.709, 8.925, 0.544], [4.627, 7.451, 6.594], [0.439, 0.961, 5.959], [10.442, 1.884, 3.246], [8.878, 8.028, 5.394], [10.095, 4.797, 9.502], [6.836, 8.873, 3.326], [5.833, 5.684, 3.942], [6.954, 6.506, 1.305], [4.188, 2.396, 6.359], [2.527, 9.548, 5.57], [3.356, 5.111, 6.043], [9.229, 2.518, 7.953]], "Hf": [[0.982, 6.898, 3.848], [9.698, 5.443, 1.711], [10.006, 9.835, 8.175], [5.744, 2.678, 4.099], [1.751, 3.601, 4.11], [7.655, 3.556, 0.086], [7.496, 0.385, 9.625], [5.282, 8.736, 9.806]], "N": [[1.966, 7.845, 2.363], [6.223, 7.15, 2.872], [5.248, 4.284, 2.876], [8.193, 9.873, 2.316], [1.531, 5.353, 5.339], [0.281, 5.967, 0.005], [4.963, 0.984, 5.264], [3.519, 9.623, 8.768], [0.961, 8.383, 9.073]], "O": [[4.473, 1.399, 2.788], [3.722, 5.675, 1.071], [10.595, 3.297, 8.69], [3.086, 3.359, 1.324], [3.634, 3.917, 7.386], [9.786, 8.364, 6.877], [1.254, 10.267, 6.605], [10.152, 0.623, 4.512], [7.464, 9.028, 5.011], [2.052, 9.741, 0.39], [8.315, 6.465, 5.928], [7.964, 2.299, 9.121], [5.251, 9.622, 3.421], [5.562, 0.311, 8.836], [9.385, 10.451, 10.063], [3.415, 7.547, 10.145], [8.402, 3.585, 6.792], [4.182, 9.042, 6.038], [10.25, 5.754, 7.888], [5.509, 3.969, 0.099], [7.18, 1.446, 0.733], [3.363, 6.491, 7.401], [7.217, 1.592, 3.399], [5.923, 6.874, 10.584], [5.912, 7.982, 7.751], [3.134, 1.434, 9.948], [1.353, 2.45, 5.894], [9.86, 5.998, 3.643], [6.285, 5.179, 7.63], [10.044, 1.069, 7.366], [6.815, 4.484, 4.931], [3.686, 3.506, 4.959], [7.126, 9.29, 10.468], [1.224, 5.044, 2.425], [2.389, 4.555, 9.765], [9.665, 3.785, 0.495], [2.825, 10.425, 4.058], [7.979, 10.243, 7.819], [10.548, 8.505, 0.793], [9.382, 1.51, 1.986], [4.682, 6.186, 5.277], [0.538, 10.29, 2.405], [10.334, 3.403, 4.076], [9.201, 7.949, 9.536], [10.077, 8.416, 4.145], [4.653, 9.562, 0.742], [7.68, 4.894, 1.628], [1.415, 2.056, 2.852], [8.273, 5.012, 9.52], [8.562, 7.194, 1.208], [5.942, 2.786, 6.461], [1.785, 7.988, 5.335], [3.447, 1.321, 7.508]], "Si": [[10.669, 7.517, 10.149], [4.375, 0.184, 3.92], [4.486, 4.221, 1.417], [7.912, 0.886, 2.114], [3.893, 0.51, 8.832], [6.839, 4.115, 6.56], [2.457, 8.832, 9.735], [1.156, 9.066, 1.605]], "Y": [[4.153, 7.843, 1.88], [4.352, 5.459, 9.302], [7.959, 6.7, 8.103], [2.8, 1.141, 1.435], [9.798, 4.852, 5.581], [6.14, 10.13, 6.487], [1.155, 7.044, 7.199], [2.016, 2.878, 8.453]]}}, "run_times": ["melt and quench on the learned potential PET-MAD-S 1.6 (with VASP's single points, to correct its pressure), 6 runs (98 to 103 atoms): 3,002 to 8,423 s each on 4 vCPUs (AMD EPYC, Intel Xeon).", "r²SCAN+rVV10 relaxation in VASP, 6 runs (98 to 103 atoms): 328 to 904 s each on 16 vCPUs (AMD EPYC).", "r²SCAN response to a field in VASP, 4 runs (98 to 101 atoms): 1,043 to 3,684 s each on 16 vCPUs (AMD EPYC).", "r²SCAN+rVV10 force constants in VASP, 4 runs (98 to 101 atoms): 545 to 845 s each on 16 vCPUs (AMD EPYC, Intel Xeon).", "r²SCAN+rVV10 elastic constants in VASP, 6 runs (98 to 103 atoms): 620 to 1,821 s each on 16 vCPUs (AMD EPYC, Intel Xeon).", "HSE06 levels in VASP, 4 runs (98 to 101 atoms): 128 to 266 s each on 16 vCPUs (AMD EPYC, Intel Xeon).", "r²SCAN optical spectrum in VASP, 4 runs (98 to 101 atoms): 509 to 633 s each on 16 vCPUs (AMD EPYC)."]}